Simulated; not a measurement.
{"formula": "BaLa2Mn2O7", "space_group": "I4/mmm", "property": "magnetocrystalline anisotropy and orbital moments", "method": {"name": "r²SCAN with spin–orbit coupling, by second variation with a local stand-in for r²SCAN's exchange–correlation kernel in the spins' response", "program": "dft", "known_error": "On 20 ferromagnetic metals in our tests, given their measured structures and orders, it had the measured easy direction for 15 and the anisotropy constant within a factor of two for 10, but another order can reverse its sign."}, "notes": ["These values belong to the calculated collinear order, which may well not be the real one, and another order would have others.", "The finest k-mesh has 2,304 points, with 96 empty bands and a smearing of 0.1 eV.", "An element's sites are numbered as they come in the structure.", "The remaining notes are on the crystal's structure and ground state.", "r²SCAN+U can choose the wrong magnetic order, or give one to a crystal that really has none."], "caution": "The crystal's structure or ground state is in some doubt; see the notes after the results.", "values": {"anisotropy_constant_MJ_per_m3": null}, "structure": {"cell": {"a": 3.94, "c": 20.73}, "sites": [["Ba", "2a", 0, 0, 0], ["La", "4e", 0, 0, 0.1818], ["Mn", "4e", 0, 0, 0.4022], ["O", "2b", 0, 0, 0.5], ["O", "4e", 0, 0, 0.295], ["O", "8g", 0, 0.5, 0.1055]], "relaxed_in": "r²SCAN+U (U = 1.7 eV on Mn)", "starting_structure": "a guess, made by putting other elements into another crystal's structure, and relaxing or resizing it with learned potentials"}, "ground_state": {"method": "r²SCAN+U", "program": "dft", "energy_above_hull_meV_per_atom": 2, "magnetic_order": "ferromagnetic", "kind_of_order_is_decided_in_this_method": false}, "notes_on_the_results": {"notes": ["None of the figures below is given as a value, since it is an oxide or a halide that comes out as a metal, which is often false and then spoils the anisotropy.", "Spin–orbit coupling is added to the collinear state by second variation. In r²SCAN the spin moments within atomic spheres are Mn 3.39, O3 0.04 μB. This calculation leaves out the U, so its moments and gap differ from the ground state's. The net spin moment gives μ₀M = 0.58 T.", "The easy axis comes out as c. Spins at right angles to it, along a, cost 0.086 meV per magnetic atom more, so K = 0.171 MJ/m³, to within about 0.004 from the k-points and their smearing.", "Orbital moments within atomic spheres, in second variation, with the spins along c and then along a, and positive where parallel to the atom's spin: Mn −0.013 and −0.010; O1 −0.001 and 0.002 μB.", "The remaining notes are on the crystal's structure and ground state.", "The magnetic order is undecided, since the lowest states are too close to rank with confidence.", "The Mn ions lie on a symmetry axis and, by a rough count from the net moment, may have their d level partly filled, and no run started from a Jahn–Teller distortion that alternates from ion to ion. So r²SCAN+U could have missed a gap that needs such a distortion, or an order of the orbitals or charges.", "The crystal comes out as a metal with its U, which suits insulators: a U favours moments, and an order of charges or orbitals that would open a gap can be missed."]}, "run_times": {"this_property": ["r²SCAN single point with force-theorem magnetic anisotropy, 2 runs (12 atoms, 288 k-points, spin-polarised): 22 s and 70 s (2,304-point k-mesh for the non-self-consistent bands) on 16 vCPUs (AMD EPYC).", "pymatgen, Ewald sums of magnetic dipoles: 1 s on 4 vCPUs (AMD EPYC).", "Together these used 25 vCPU-minutes."]}}